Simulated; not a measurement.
{"formula": "Be4Te3Se", "space_group": "P-4m2", "property": "electronic permittivity and Born charges", "method": {"name": "HSE06 perturbation theory, with the ions held, on the structure from r²SCAN", "program": "dft", "known_error": "In our tests of HSE06 on 19 crystals without moments, the electronic permittivity was typically 2% from the measured one, and at worst 35% too low."}, "notes": ["The indices and the reflectance, at normal incidence, hold well below the gap and above the vibrations, and the polarisability is by Clausius and Mossotti's relation.", "Tensors have x along a and y in the plane of a and b, and a Born tensor is that of the atom at its site's listed position, with a row for each direction of the field. An element's sites are numbered in the structure's order.", "The structure's stability wasn't tested in HSE06.", "The values leave out spin–orbit coupling.", "The remaining notes are on the crystal's structure and ground state.", "The gap in r²SCAN is typically 20 to 30% too narrow, by our tests.", "With spin–orbit coupling a gap in r²SCAN is usually too narrow, so it needn't be nearer the real one than the gap without."], "values": {"electronic_permittivity": 6.53, "refractive_index": 2.56, "principal_refractive_indices": [2.555, 2.555, 2.555], "birefringence": 0.0, "reflectance_below_the_gap": 0.191, "electronic_polarisability_Å3_per_formula_unit": 26.3, "electronic_permittivity_tensor": [[6.53, 0, 0], [0, 6.53, 0], [0, 0, 6.53]], "born_charges_e": [{"site": "Be1", "mean": 1.33, "tensor": [[1.29, 0, 0], [0, 1.33, 0], [0, 0, 1.38]]}, {"site": "Be2", "mean": 1.61, "tensor": [[1.52, 0, 0], [0, 1.73, 0], [0, 0, 1.58]]}, {"site": "Te1", "mean": -1.33, "tensor": [[-1.31, 0, 0], [0, -1.31, 0], [0, 0, -1.37]]}, {"site": "Te2", "mean": -1.35, "tensor": [[-1.27, 0, 0], [0, -1.35, 0], [0, 0, -1.44]]}, {"site": "Se", "mean": -1.85, "tensor": [[-1.94, 0, 0], [0, -1.94, 0], [0, 0, -1.66]]}]}, "structure": {"cell": {"a": 3.92, "c": 11.049}, "sites": [["Be", "2g", 0, 0.5, 0.13], ["Be", "2g", 0, 0.5, 0.6103], ["Te", "1a", 0, 0, 0], ["Te", "2f", 0.5, 0.5, 0.2595], ["Se", "1d", 0, 0, 0.5]], "relaxed_in": "r²SCAN", "starting_structure": "a calculated one, made by putting other elements into a structure from the Materials Project or the Crystallography Open Database and relaxing it with the learned potential PET-OMat"}, "ground_state": {"method": "r²SCAN", "program": "dft", "energy_above_hull_meV_per_atom": 28, "magnetic_order": "none"}, "run_times": {"this_property": ["HSE06 single point (8 atoms, 32 k-points): 12 s on 16 vCPUs (AMD EPYC).", "HSE06 DFPT permittivity and Born charges with their ground state (8 atoms, 32 k-points, 400-point k-mesh for the field's response in a reduced basis, 576-point k-mesh for the sum of the electric susceptibility, 18-point k-mesh for the exact exchange in that response): 7.9 min on 32 vCPUs (AMD EPYC).", "Together these used 4.3 vCPU-hours."]}}